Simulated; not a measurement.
{"formula": "Na3CeNp2Se6", "space_group": "C2/m", "property": "relaxed structure and formation energy", "method": {"name": "r²SCAN+rVV10", "program": "dft", "known_error": "On compounds of Pa to Cm in our tests, with or without rVV10, it missed over 50 measured formation enthalpies by 0.07 to 0.08 eV per atom and 147 volumes by 2.2% on average."}, "notes": ["A learned potential took the relaxation's first steps, and DFT finished it. No distortion of lower symmetry was looked for, except any that an order of spins or orbitals brings, so the crystal may be unstable against one.", "The values with spin–orbit coupling rest on a further run, with no atom moved and the spins started along c. All the others leave it out. With Pa to Cm we haven't tested the coupling's effect on the formation energy against measurement, and it can differ much between functionals and between programs.", "The hull is built from a list of measured and predicted phases of these elements, in the same method. Most of those were relaxed by a learned potential and then loosely by DFT, which in a few left the potential's cell as it was.", "In our tests the cohesive energies of Th to Cm missed by up to 1 eV per atom.", "A label such as Na1 counts that element's sites, in the structure's order.", "The formation energy is relative to bcc Na, fcc Ce, α-Np and trigonal Se.", "Our list of phases has no other structure of this formula, so none was compared.", "r²SCAN leaves the 4f electron of trivalent Ce at the Fermi level, which can make an insulator a metal. A partly filled 4f shell has several states in r²SCAN, and a calculation can end in one that is up to 0.1 eV per atom above the lowest.", "A partly filled 5f shell has several states in r²SCAN, and a calculation can end in one that is up to 0.1 eV per atom above the lowest, with another gap and another ranking of the magnetic orders.", "The moments on neptunium are the spins alone, without the orbital moment, which opposes the spin and is usually as large or larger. The real moments on neptunium, and their order, may be quite different, or they may vanish.", "Neptunium has no stable isotope, so this crystal is radioactive.", "With spin–orbit coupling a gap in r²SCAN+rVV10 is usually too narrow, so it needn't be nearer the real one than the gap without.", "r²SCAN+rVV10 can choose the wrong magnetic order, or give one to a crystal that really has none.", "The moment on Ce is the spin alone, without the orbital moment, which opposes the spin and is usually larger."], "caution": "Some of these results are doubtful; see the notes after them.", "values": {"formation_energy_eV_per_atom": -1.807, "energy_above_hull_meV_per_atom": 0, "cohesive_energy_eV_per_atom": 4.62, "band_gap_eV": 0.67, "gap_is_direct": true, "least_direct_gap_eV": 0.67, "density_g_per_cm3": 5.95, "volume_Å3_per_atom": 26.9, "magnetic_order": "ferromagnetic", "kind_of_order_is_decided_in_this_method": false, "net_moment_μB_per_formula_unit": 9.0, "formation_energy_with_spin_orbit_eV_per_atom": -1.772, "band_gap_with_spin_orbit_eV": 0.55, "dimensions_of_bonding": 3, "is_polar": false, "nearest_neighbours_Å": {"Np–Se": 2.95, "Ce–Se": 2.97, "Na–Se": 3.02}, "neighbours": {"Na1": "6 Se (2 at 3.02 and 4 at 3.05 Å) [NaSe₆ octahedron]", "Na2": "6 Se (2 at 3.03, 2 at 3.04 and 2 at 3.05 Å) [NaSe₆ octahedron]", "Ce": "6 Se (4 at 2.97 and 2 at 2.98 Å) [CeSe₆ octahedron]", "Np": "6 Se at 2.95 Å [NpSe₆ octahedron]", "Se1": "2 Np at 2.95 Å, 1 Ce at 2.98 Å and 3 Na (1 at 3.02 and 2 at 3.04 Å)", "Se2": "2 Np at 2.95 Å, 1 Ce at 2.97 Å and 3 Na (1 at 3.03 and 2 at 3.05 Å)"}, "lowest_mixture_of_other_formulas": [{"formula": "NaNpSe2", "space_group": "R-3m", "share_of_atoms": 0.667, "formation_energy_eV_per_atom": -1.734, "structure_is_from": "OQMD"}, {"formula": "NaCeSe2", "space_group": "R-3m", "share_of_atoms": 0.333, "formation_energy_eV_per_atom": -1.948, "structure_is_from": "the Materials Project"}], "energy_above_that_mixture_meV_per_atom": -2}, "structure": {"cell": {"a": 7.373, "b": 12.786, "c": 7.278, "beta": 109.78}, "sites": [["Na", "2a", 0, 0, 0], ["Na", "4g", 0, 0.3339, 0], ["Ce", "2d", 0, 0.5, 0.5], ["Np", "4h", 0, 0.1666, 0.5], ["Se", "4i", 0.243, 0, 0.7397], ["Se", "8j", 0.2479, 0.332, 0.7391]], "relaxed_in": "r²SCAN+rVV10", "before_relaxation": {"source": "a calculated one from the Alexandria database", "space_group": "C2/m", "cell": {"a": 7.31, "b": 12.662, "c": 7.398, "beta": 109.24}, "sites": [["Na", "2a", 0, 0, 0], ["Na", "4g", 0, 0.3339, 0], ["Ce", "2d", 0, 0.5, 0.5], ["Np", "4h", 0, 0.1667, 0.5], ["Se", "4i", 0.2396, 0, 0.7334], ["Se", "8j", 0.2468, 0.3309, 0.7329]]}}, "notes_on_the_results": {"notes": ["Through its 6 Se, each Na shares edges with 6 Na, 2 Ce and 4 Np, and corners with 2 Ce and 4 Np. Through its 6 Se, Ce shares edges with 6 Na and 6 Np, and corners with 6 Na. Through its 6 Se, Np shares edges with 6 Na, 3 Ce and 3 Np, and corners with 6 Na.", "The magnetic order is undecided, since the lowest states are too close to rank with confidence.", "The gap depends on the order: in r²SCAN+rVV10 and on the same k-points, another state, with opposed spins and no net moment, has a gap that is 0.11 eV wider.", "The band gap is direct, at the zone-boundary point k = (0, 1, 0). Both edges of the gap belong to the majority spin. The valence bands are as high at Γ, to within 0.01 eV. r²SCAN puts the filled 5f levels of neptunium too high and the empty ones too low, so the real gap may be much wider than r²SCAN's. Here k is in the reciprocal axes of the conventional cell.", "Spin–orbit coupling changes the gap by at most a third, and on average narrows the direct gaps by under a third of the least one, so the bands are taken not to be inverted by it."]}, "run_times": {"relaxation_and_ground_state": ["The learned potential PET-OMat, first guess at the structure, which DFT may not use (12 atoms): 7 s on 4 vCPUs (Intel Xeon).", "r²SCAN+rVV10 single point (12 atoms, 40 k-points, spin-polarised): 3.5 min on 4 vCPUs (Intel Xeon).", "r²SCAN+rVV10 single point, 22 runs (spin-polarised): from 28 s (12 atoms, 4×4×4 k-mesh, light settings) to 15 min (24 atoms, 32 k-points, light settings) on 16 vCPUs, summing to 78 min.", "r²SCAN+rVV10 relaxation, 4 runs (spin-polarised): from 3.0 min (12 atoms, 4×4×4 k-mesh, 7 steps) to 8.4 min (24 atoms, 75 k-points, 4 steps) on 16 vCPUs (Intel Xeon), summing to 22 min.", "r²SCAN+rVV10 single point with band energies, 3 runs (12 atoms, spin-polarised): from 3.2 min (36 k-points, bands at 15 k-points) to 4.0 min (150 k-points, bands at 132 k-points) on 16 vCPUs (Intel Xeon), summing to 11 min.", "r²SCAN+rVV10+SOC single point with band energies, 2 runs (12 atoms, 36 k-points): 3.3 min (bands at 15 k-points) and 13 min (with a search for the band edges over many further k-points) on 16 vCPUs.", "Together these used 34 vCPU-hours."]}}